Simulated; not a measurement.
{"formula": "BaCuAuSn2", "space_group": "I-4m2", "property": "optical response and colour of a metal", "method": {"name": "r²SCAN", "program": "dft", "known_error": "In our tests on 21 metals, its reflectance near 633 nm missed the measured one by 4 percentage points in the median, but by 19 to 28 in copper, TiN and AuAl₂, and in an earlier test by 38 in VN."}, "notes": ["The spectrum is that of independent particles, without local fields or spin–orbit coupling. The free electrons' damping isn't calculated, but taken as 0.1 eV. The transitions between bands are smeared by 0.1 eV, and their lifetimes, which would smooth peaks and dips, are left out.", "A reflectance is a flat surface's at normal incidence, and the colour is that of its mirror reflection in daylight. They and ε are means over polarisations. The film is free-standing and has that mean ε, and the sunlight is AM1.5G. The sphere is far smaller than the wavelength, and a value for a range is a mean over photon energy.", "r²SCAN puts the filled d bands of Cu and Au too high, so any transitions from them begin too low, in a true metal by some tenths of an eV.", "The lowest plasmon is taken as the first energy at which ε₁ rises through zero with an ε₂ under 2, or under 5 if that zero is sharp. The strongest peak of energy loss can lie far higher. Over 8 eV ε₁ often grazes zero, so the plasmon can be many eV wide, and another zero could have counted. Its energy hasn't been tested against measurement."], "values": {"unscreened_plasma_energy_of_free_electrons_eV": 5.05, "least_unscreened_plasma_energy_over_polarisations_eV": 4.9, "polarisation_of_plasmon_and_onset": "none, as they are those of the mean ε", "lowest_plasmon_eV": 11.63, "interband_onset_eV": null, "reflectance_percent": {"450 nm": 53, "550 nm": 50, "633 nm": 46, "650 nm": 46}, "permittivity_at_633_nm": {"ε1": 3.6, "ε2": 15}, "interband_ε2": {"0.5 eV": 34, "0.75 eV": 17, "1 eV": 12, "1.25 eV": 9.4, "1.5 eV": 11, "2 eV": 15, "3 eV": 13, "5 eV": 5.8}, "colour_CIELAB": {"L*": 76, "a*": -3, "b*": -3, "C*": 4}, "sunlight_absorbed_by_an_opaque_piece_percent": 45, "daylight_through_a_10_nm_film_percent": 26, "width_of_hyperbolic_range_eV": 0.0, "absorption_of_a_small_sphere_in_water_um2_per_um3": {"400 to 700 nm": 17, "700 to 1350 nm": 9.3}, "mean_interband_ε2_from_800_to_2500_nm": 15}, "structure": {"cell": {"a": 4.764, "c": 11.211}, "sites": [["Ba", "2a", 0, 0, 0], ["Cu", "2c", 0, 0.5, 0.25], ["Au", "2d", 0, 0.5, 0.75], ["Sn", "4e", 0, 0, 0.3675]], "relaxed_in": "r²SCAN", "starting_structure": "a calculated one from the Alexandria database"}, "ground_state": {"method": "r²SCAN", "program": "dft", "energy_above_hull_meV_per_atom": 65, "magnetic_order": "none"}, "notes_on_the_results": {"notes": ["The free electrons' plasma energy is 5.05 eV (4.9 across c and 5.3 along c). The mean ε₁ first rises through zero at 1.42 eV, but with an ε₂ of 11 that is too damped to count as a plasmon. The lowest zero that is sharp, or has little loss, is the plasmon at 11.63 eV.", "Up to 8 eV, the mean ε₂ of the transitions between bands has a local peak of 17 at 2.4 eV. It is already over 1 at 0.3 eV, the lowest energy that is looked at, so no onset is given. A clear window, in which it stays under 1 just above the plasmon, is looked for only where the plasmon lies under 5 eV.", "At 633 nm, depending on the polarisation, it reflects 45% across c and 48% along c, a contrast of 3 points.", "Between 0.5 and 5 eV, a small sphere of it in water absorbs with its most prominent peak at 1.52 eV, where its cross-section for each volume is 13 μm² per μm³ and ε is −3.7 + 7.9i for the polarisation that absorbs most. By 5 eV that cross-section has risen further, to 83. The sphere's plasmon needs ε₁ near −3.5 and a small ε₂.", "From 2.07 eV to 2.54 eV, ε₁ is negative for one polarisation and positive for another, and that is the widest of several such stretches. But to count as hyperbolic it has to be larger in size than ε₂ in both, and no such range is 0.05 eV wide. Within that stretch it comes nearest at 2.32 eV, where ε is 4.5 + 20i across c and −2.7 + 14i along c."]}, "run_times": {"this_property": ["r²SCAN single point with independent-particle optics (5 atoms, 512 k-points, 80 bands, k·p interpolation between the k-points): 88 s on 4 vCPUs (AMD EPYC)."]}}